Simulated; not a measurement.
{"formula": "Ta5GaAlSn", "space_group": "Fmmm", "property": "Bader charges", "method": {"name": "r²SCAN, with Bader's analysis of the density", "program": "our DFT code", "known_error": "In our tests on over 100 crystals, our DFT code's and VASP's mean charges of an element differed by 0.01 e in the median, and by about 0.3 e at most, in perchlorates, where our DFT code's match a calculation with all the electrons."}, "notes": ["Sites are numbered by element in the order of the structure's list, and are given only where an element's atoms differ by 0.05 e or more.", "A Bader charge is not an oxidation state: in a salt it's usually smaller, and in an alloy it also counts how the atoms share the space.", "Our own script averages the atoms' charges, and gives any maximum of the density on a bond between two like atoms of a non-metal or metalloid to those atoms.", "Electrons between the atoms, as in an electride, count as an atom's unless the density has a maximum there.", "The values leave out spin–orbit coupling.", "The remaining notes are on the crystal's structure and ground state.", "r²SCAN puts grey tin, the reference for Sn, about 0.1 eV per atom too far below white tin, the metal (against the real difference in Mehl et al., arXiv:2010.07168). So a metal's formation energy can be about 0.1 eV too high for each Sn atom, as our fit to measured intermetallics also finds, with a wide scatter. That changes its energy above the hull only where elemental Sn is a competing phase."], "structure": {"cell": {"a": 5.167, "b": 14.589, "c": 14.82}, "sites": [["Ta", "8g", 0.2456, 0, 0], ["Ta", "16m", 0, 0.1052, 0.1704], ["Ta", "16m", 0, 0.1823, 0.3997], ["Ga", "8h", 0, 0.1643, 0], ["Al", "8f", 0.25, 0.25, 0.25], ["Sn", "8i", 0, 0, 0.3308]], "relaxed_in": "r²SCAN", "starting_structure": "a calculated one, made by putting other elements into a structure from the Materials Project or the Crystallography Open Database and relaxing it with the learned potential PET-OMat"}, "values": {"mean_charges_e": {"Ta": 0.42, "Ga": -0.96, "Al": -0.17, "Sn": -0.95}, "charges_of_unlike_sites_e": {"Ta1": 0.47, "Ta2": 0.34, "Ta3": 0.46}, "mean_basin_volumes_Å3": {"Ta": 17.5, "Ga": 17.0, "Al": 13.5, "Sn": 21.5}}, "ground_state": {"method": "r²SCAN", "program": "our DFT code", "energy_above_hull_meV_per_atom": 23, "magnetic_order": "none"}, "run_times": {"this_property": ["Our DFT code, r²SCAN single point with Bader charges (16 atoms, 320 k-points): 29 s on 16 vCPUs (AMD EPYC)."]}}